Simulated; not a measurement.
{"material": "amorphous Ti₀.₆Hf₀.₄O₁.₇₁N₀.₁₉ on Si", "family": "amorphous insulators on silicon, germanium and other cubic channels", "design": {"channel": "Si", "host": "Ti", "guest": "Hf", "share": 0.4, "nitrogen": 0.1}, "what": "one periodic stack of amorphous Ti₀.₆Hf₀.₄O₁.₇₁N₀.₁₉ and Si(001), with two interfaces", "formula": "Hf16Ti24N10O81Si88", "method": "A stack is periodic, with two abrupt interfaces on Si(001), and has no native oxide, interlayer, hydrogen or fixed charge. The insulator has just enough extra anions to take the electrons of the faces' cut bonds. The insulator was melted and quenched between the faces by the learned potential PET-MAD, with every mass set to 25 u, under restraints that keep the channel whole, its back bonds free of anions, the anions apart and the film unpolarised. Then r²SCAN relaxed it for up to about eight steps at one k-point, with the channel's inner planes held, and lined up the two sides by the potentials at their atoms. The insulator's edges are medians over 6 cells of the glass alone, which PET-MAD quenched and r²SCAN relaxed. They are from PBE0 with 1/ε∞ of exact exchange, in one snapshot of PET-MAD's zero-point and 300 K vibrations. The channel's edges are HSE06's at r²SCAN's lattice, with the valence edge raised as spin–orbit coupling raises r²SCAN's. The code is our DFT code, but for the channel's lattice and spin–orbit shift and the glass's ε∞, which are VASP's.", "check_against_measurements": {"summary": "This method failed its check, against internal photoemission from one group on 12 channels and photoemission from seven groups on silicon. Between channels, a change in the insulator's conduction edge over the channel's valence edge was 0.68 eV off (root mean square), where 0.5 was allowed and predicting no change gives 0.70. A change of insulator was 0.69 eV off for electrons, against 0.64, and 0.87 for holes, against 0.92. Without silica, both were about twice as far off as predicting no change. Against internal photoemission, the conduction edges of insulators other than silica lay 0.5 eV too low on silicon, on average, and 0.5 eV too high on germanium. Barriers for holes were 0.7 eV too high on average, and Al₂O₃'s and HfO₂'s on silicon 0.9 to 2.3 eV too high. Nine of the alloy channels weren't compared, SiGe among them. The channel's gap, which the barrier for electrons subtracts, is unchecked, as are the density, the permittivity and the bonds.", "properties": {}}, "caveats": ["The potential feels no long-range field, and it sets where the ions near the interface end up, and so the interface's dipole. Melting eight pairs again in r²SCAN moved their mean barriers by up to 0.7 eV, and the standard errors leave that out.", "A stack has a gap if r²SCAN gives it over 0.3 eV at its one k-point. The others are averaged in, and the mean is unsound if they are the majority.", "By our own rule, a cell is partly crystallised if its cations' strongest Bragg peak is over half a perfect crystal's. Glassy ones have 0.15 to 0.4 of it, and some lie between.", "The hybrid's gaps of these glasses can miss those of real films by about 2 eV either way. Silica's is 9.9 eV against a measured 8.9 (Afanas'ev and Stesmans, 2000)."], "against_photoemission": "This very pair wasn't compared. In the check's TiO₂ on Si, the barrier for holes is 1.13 eV above one group's measured value. Nitrogen moves the valence edge, and this design may miss by another amount.", "this_stack": {"electron_barrier_ev": null, "hole_barrier_ev": null, "r2scan_gap_at_one_k_point_ev": 0.264}, "mean_of_all_stacks": {"electron_barrier_ev": null, "hole_barrier_ev": null, "percent_with_a_gap": 20.0}, "partly_crystallised": false, "strongest_bragg_peak_of_the_cations": 0.263, "mean_atom_of_the_channel_faces": {"bonds_to_insulator_anions": 2.0, "bonds_to_insulator_cations": 0.062, "bonds_along_the_face": 0.0, "share_with_under_four_bonds": 0.0}, "largest_force_left_ev_angstrom": 0.241, "quench_ps": 13.8, "structure_from_learned_potential": {"lattice_angstrom": [[10.88, 0.0, 0.0], [0.0, 10.88, 0.0], [0.0, 0.0, 29.659]], "sites_fractional": [["Si", 0.0161, 0.0284, 0.4583], ["Si", 0.2179, 0.2383, 0.4569], ["Si", 0.985, 0.4894, 0.4685], ["Si", 0.2756, 0.7663, 0.4586], ["Si", 0.4829, 0.9771, 0.4626], ["Si", 0.7801, 0.2772, 0.4596], ["Si", 0.5135, 0.5275, 0.4608], ["Si", 0.7257, 0.7308, 0.4569], ["Si", 0.1163, 0.3842, 0.4135], ["Si", 0.3771, 0.1294, 0.4185], ["Si", 0.1222, 0.8734, 0.417], ["Si", 0.3773, 0.6277, 0.4109], ["Si", 0.6232, 0.3769, 0.4179], ["Si", 0.8783, 0.1338, 0.4107], ["Si", 0.6226, 0.8773, 0.4124], ["Si", 0.8787, 0.6243, 0.4171], ["Si", 0.0021, 0.2558, 0.3653], ["Si", 0.2515, 0.001, 0.37], ["Si", 0.9997, 0.7497, 0.3693], ["Si", 0.2492, 0.5006, 0.3676], ["Si", 0.5013, 0.2505, 0.37], ["Si", 0.7507, 0.0026, 0.3677], ["Si", 0.5016, 0.7523, 0.3654], ["Si", 0.7503, 0.5002, 0.3695], ["Si", 0.125, 0.125, 0.321], ["Si", 0.375, 0.375, 0.321], ["Si", 0.125, 0.625, 0.321], ["Si", 0.375, 0.875, 0.321], ["Si", 0.625, 0.125, 0.321], ["Si", 0.875, 0.375, 0.321], ["Si", 0.625, 0.625, 0.321], ["Si", 0.875, 0.875, 0.321], ["Si", 0.0, 0.0, 0.2751], ["Si", 0.25, 0.25, 0.2751], ["Si", 0.0, 0.5, 0.2751], ["Si", 0.25, 0.75, 0.2751], ["Si", 0.5, 0.0, 0.2751], ["Si", 0.75, 0.25, 0.2751], ["Si", 0.5, 0.5, 0.2751], ["Si", 0.75, 0.75, 0.2751], ["Si", 0.125, 0.375, 0.2293], ["Si", 0.375, 0.125, 0.2293], ["Si", 0.125, 0.875, 0.2293], ["Si", 0.375, 0.625, 0.2293], ["Si", 0.625, 0.375, 0.2293], ["Si", 0.875, 0.125, 0.2293], ["Si", 0.625, 0.875, 0.2293], ["Si", 0.875, 0.625, 0.2293], ["Si", 0.0, 0.25, 0.1834], ["Si", 0.25, 0.0, 0.1834], ["Si", 0.0, 0.75, 0.1834], ["Si", 0.25, 0.5, 0.1834], ["Si", 0.5, 0.25, 0.1834], ["Si", 0.75, 0.0, 0.1834], ["Si", 0.5, 0.75, 0.1834], ["Si", 0.75, 0.5, 0.1834], ["Si", 0.125, 0.125, 0.1376], ["Si", 0.375, 0.375, 0.1376], ["Si", 0.125, 0.625, 0.1376], ["Si", 0.375, 0.875, 0.1376], ["Si", 0.625, 0.125, 0.1376], ["Si", 0.875, 0.375, 0.1376], ["Si", 0.625, 0.625, 0.1376], ["Si", 0.875, 0.875, 0.1376], ["Si", 0.0035, 0.9985, 0.0903], ["Si", 0.2544, 0.2435, 0.0888], ["Si", 0.0038, 0.4988, 0.0909], ["Si", 0.2501, 0.7436, 0.0899], ["Si", 0.499, 0.0072, 0.0913], ["Si", 0.7486, 0.2472, 0.09], ["Si", 0.4968, 0.5024, 0.0912], ["Si", 0.7533, 0.7449, 0.092], ["Si", 0.1224, 0.3672, 0.0446], ["Si", 0.386, 0.1283, 0.0381], ["Si", 0.1249, 0.8677, 0.0437], ["Si", 0.3689, 0.6143, 0.0411], ["Si", 0.6181, 0.3762, 0.0459], ["Si", 0.8753, 0.1201, 0.0437], ["Si", 0.6278, 0.8774, 0.0507], ["Si", 0.8809, 0.6236, 0.0441], ["Si", 0.9765, 0.2662, 0.9978], ["Si", 0.2763, 0.9681, 0.9998], ["Si", 0.9817, 0.7625, 0.9943], ["Si", 0.2611, 0.4571, 0.9938], ["Si", 0.4903, 0.2869, 0.9886], ["Si", 0.7694, 0.9704, 0.0007], ["Si", 0.4893, 0.7696, 0.0063], ["Si", 0.7673, 0.478, 0.0033], ["N", 0.9108, 0.5248, 0.7872], ["O", 0.5997, 0.2589, 0.9496], ["Hf", 0.0624, 0.5568, 0.8962], ["O", 0.2336, 0.5889, 0.867], ["Hf", 0.8522, 0.1113, 0.5466], ["Hf", 0.3044, 0.0095, 0.8919], ["O", 0.2198, 0.85, 0.8758], ["O", 0.4558, 0.5677, 0.9205], ["O", 0.2207, 0.57, 0.776], ["O", 0.2871, 0.4994, 0.6853], ["Ti", 0.5502, 0.065, 0.6823], ["Ti", 0.3855, 0.2196, 0.7424], ["N", 0.234, 0.2124, 0.7795], ["Ti", 0.9086, 0.7032, 0.8007], ["Ti", 0.4007, 0.5151, 0.6431], ["O", 0.95, 0.9545, 0.8895], ["Ti", 0.1666, 0.6061, 0.7103], ["O", 0.8732, 0.8675, 0.9873], ["O", 0.706, 0.025, 0.9561], ["Ti", 0.3685, 0.222, 0.6402], ["O", 0.98, 0.5518, 0.6931], ["O", 0.105, 0.3897, 0.7433], ["Ti", 0.3615, 0.6898, 0.5568], ["N", 0.8998, 0.4309, 0.8863], ["Ti", 0.2581, 0.8107, 0.6516], ["O", 0.5457, 0.2006, 0.7754], ["O", 0.8175, 0.2024, 0.8931], ["N", 0.4708, 0.0904, 0.6241], ["O", 0.7501, 0.7274, 0.7616], ["Hf", 0.5715, 0.1292, 0.5654], ["Hf", 0.6573, 0.3373, 0.6532], ["O", 0.5676, 0.1969, 0.8586], ["O", 0.781, 0.4529, 0.6247], ["O", 0.7379, 0.6554, 0.6771], ["O", 0.4413, 0.6705, 0.625], ["O", 0.2161, 0.0052, 0.9519], ["O", 0.9006, 0.8956, 0.7132], ["Ti", 0.7566, 0.2327, 0.7497], ["Hf", 0.8412, 0.0304, 0.8432], ["O", 0.5856, 0.729, 0.9667], ["O", 0.5849, 0.8954, 0.7836], ["O", 0.5763, 0.7364, 0.8731], ["Hf", 0.4156, 0.8475, 0.7415], ["O", 0.6504, 0.9241, 0.6929], ["Ti", 0.61, 0.1049, 0.9136], ["O", 0.4626, 0.0478, 0.9243], ["O", 0.6931, 0.2305, 0.5981], ["O", 0.0355, 0.2317, 0.9494], ["O", 0.3817, 0.8628, 0.9882], ["O", 0.9428, 0.0042, 0.5055], ["O", 0.4049, 0.3766, 0.766], ["O", 0.7174, 0.5155, 0.9527], ["O", 0.9812, 0.2096, 0.5732], ["O", 0.3694, 0.8803, 0.4695], ["O", 0.6261, 0.6235, 0.4695], ["Ti", 0.9306, 0.4347, 0.7359], ["Ti", 0.7973, 0.4801, 0.832], ["Hf", 0.5854, 0.7651, 0.6588], ["N", 0.0288, 0.7095, 0.9427], ["O", 0.4351, 0.04, 0.7301], ["O", 0.8711, 0.8831, 0.8037], ["Ti", 0.7594, 0.3581, 0.9148], ["O", 0.2926, 0.5324, 0.5819], ["Hf", 0.2427, 0.4037, 0.8046], ["O", 0.6533, 0.4352, 0.8747], ["O", 0.6931, 0.1718, 0.6915], ["O", 0.1888, 0.9191, 0.7888], ["O", 0.1247, 0.1268, 0.4713], ["O", 0.773, 0.647, 0.8424], ["O", 0.5317, 0.7076, 0.7251], ["Hf", 0.5955, 0.7163, 0.808], ["O", 0.9187, 0.2552, 0.7416], ["O", 0.0488, 0.4597, 0.6064], ["Ti", 0.0547, 0.8283, 0.8965], ["O", 0.4743, 0.2437, 0.5313], ["N", 0.7486, 0.4093, 0.7163], ["O", 0.1784, 0.1265, 0.8684], ["O", 0.2461, 0.2708, 0.597], ["Hf", 0.0847, 0.8932, 0.7268], ["O", 0.0476, 0.7286, 0.7609], ["Ti", 0.8687, 0.5806, 0.6435], ["N", 0.25, 0.7643, 0.7188], ["Ti", 0.7684, 0.9009, 0.7472], ["O", 0.4857, 0.2502, 0.6879], ["N", 0.0287, 0.7082, 0.8511], ["O", 0.1515, 0.6682, 0.6505], ["Ti", 0.6481, 0.8485, 0.5474], ["N", 0.3691, 0.3678, 0.9669], ["O", 0.741, 0.199, 0.505], ["Hf", 0.543, 0.3526, 0.8192], ["O", 0.8591, 0.3629, 0.983], ["O", 0.9371, 0.6741, 0.5999], ["O", 0.8822, 0.379, 0.4778], ["O", 0.2414, 0.7774, 0.5858], ["O", 0.1831, 0.4957, 0.9468], ["O", 0.984, 0.1462, 0.8257], ["Ti", 0.1465, 0.0854, 0.8051], ["O", 0.4958, 0.7723, 0.5419], ["Ti", 0.5558, 0.0576, 0.8156], ["Ti", 0.0779, 0.2973, 0.6092], ["O", 0.7533, 0.0704, 0.7776], ["O", 0.0385, 0.5481, 0.5151], ["O", 0.7209, 0.0005, 0.5698], ["O", 0.4583, 0.3656, 0.6139], ["O", 0.7402, 0.3258, 0.8034], ["O", 0.3982, 0.747, 0.8015], ["O", 0.6668, 0.998, 0.8629], ["O", 0.5488, 0.9959, 0.5124], ["O", 0.0667, 0.0722, 0.7448], ["Ti", 0.6565, 0.5541, 0.7238], ["O", 0.2411, 0.3196, 0.5019], ["O", 0.4248, 0.8703, 0.6693], ["O", 0.5502, 0.4953, 0.6773], ["O", 0.7565, 0.7931, 0.5059], ["N", 0.3816, 0.3842, 0.8544], ["O", 0.4489, 0.5061, 0.5103], ["Ti", 0.3343, 0.4681, 0.9037], ["O", 0.0395, 0.2475, 0.6647], ["O", 0.1541, 0.9311, 0.6647], ["O", 0.121, 0.3827, 0.8594], ["O", 0.2554, 0.6926, 0.5063], ["O", 0.6743, 0.7823, 0.6013], ["O", 0.2644, 0.2045, 0.6913], ["Hf", 0.0968, 0.6142, 0.5768], ["Ti", 0.6034, 0.6312, 0.9182], ["Hf", 0.36, 0.3741, 0.5461], ["O", 0.403, 0.0208, 0.8312], ["Hf", 0.0128, 0.2488, 0.8833], ["O", 0.6091, 0.5305, 0.788], ["Ti", 0.1042, 0.2277, 0.7213], ["Hf", 0.2109, 0.7276, 0.8134]]}, "structure_after_r2scan": {"lattice_angstrom": [[10.88, 0.0, 0.0], [0.0, 10.88, 0.0], [0.0, 0.0, 29.659]], "sites_fractional": [["Si", 0.0188, 0.0279, 0.4553], ["Si", 0.2187, 0.2383, 0.4563], ["Si", 0.9805, 0.4854, 0.4605], ["Si", 0.2705, 0.7655, 0.4621], ["Si", 0.4785, 0.9737, 0.4634], ["Si", 0.7789, 0.2748, 0.4581], ["Si", 0.5163, 0.5272, 0.46], ["Si", 0.7253, 0.7293, 0.4552], ["Si", 0.1189, 0.3808, 0.4114], ["Si", 0.3769, 0.1277, 0.4188], ["Si", 0.1231, 0.8709, 0.4169], ["Si", 0.3748, 0.6289, 0.4133], ["Si", 0.6208, 0.3742, 0.4175], ["Si", 0.8762, 0.1313, 0.41], ["Si", 0.6183, 0.8759, 0.4129], ["Si", 0.8757, 0.6258, 0.4139], ["Si", 0.0009, 0.2535, 0.3645], ["Si", 0.2518, 0.9995, 0.3699], ["Si", 0.0007, 0.7502, 0.368], ["Si", 0.2506, 0.502, 0.3673], ["Si", 0.4999, 0.2485, 0.3693], ["Si", 0.7481, 0.0002, 0.3675], ["Si", 0.4986, 0.7505, 0.3658], ["Si", 0.7478, 0.4982, 0.3684], ["Si", 0.125, 0.125, 0.321], ["Si", 0.375, 0.375, 0.321], ["Si", 0.125, 0.625, 0.321], ["Si", 0.375, 0.875, 0.321], ["Si", 0.625, 0.125, 0.321], ["Si", 0.875, 0.375, 0.321], ["Si", 0.625, 0.625, 0.321], ["Si", 0.875, 0.875, 0.321], ["Si", 0.0, 0.0, 0.2751], ["Si", 0.25, 0.25, 0.2751], ["Si", 0.0, 0.5, 0.2751], ["Si", 0.25, 0.75, 0.2751], ["Si", 0.5, 0.0, 0.2751], ["Si", 0.75, 0.25, 0.2751], ["Si", 0.5, 0.5, 0.2751], ["Si", 0.75, 0.75, 0.2751], ["Si", 0.125, 0.375, 0.2293], ["Si", 0.375, 0.125, 0.2293], ["Si", 0.125, 0.875, 0.2293], ["Si", 0.375, 0.625, 0.2293], ["Si", 0.625, 0.375, 0.2293], ["Si", 0.875, 0.125, 0.2293], ["Si", 0.625, 0.875, 0.2293], ["Si", 0.875, 0.625, 0.2293], ["Si", 0.0, 0.25, 0.1834], ["Si", 0.25, 0.0, 0.1834], ["Si", 0.0, 0.75, 0.1834], ["Si", 0.25, 0.5, 0.1834], ["Si", 0.5, 0.25, 0.1834], ["Si", 0.75, 0.0, 0.1834], ["Si", 0.5, 0.75, 0.1834], ["Si", 0.75, 0.5, 0.1834], ["Si", 0.125, 0.125, 0.1376], ["Si", 0.375, 0.375, 0.1376], ["Si", 0.125, 0.625, 0.1376], ["Si", 0.375, 0.875, 0.1376], ["Si", 0.625, 0.125, 0.1376], ["Si", 0.875, 0.375, 0.1376], ["Si", 0.625, 0.625, 0.1376], ["Si", 0.875, 0.875, 0.1376], ["Si", 0.0034, 0.9984, 0.0906], ["Si", 0.2544, 0.2437, 0.0889], ["Si", 0.0038, 0.499, 0.0914], ["Si", 0.2499, 0.744, 0.0902], ["Si", 0.4991, 0.007, 0.0912], ["Si", 0.7493, 0.2464, 0.0905], ["Si", 0.497, 0.5024, 0.0916], ["Si", 0.7535, 0.745, 0.0922], ["Si", 0.1222, 0.3685, 0.045], ["Si", 0.3847, 0.128, 0.0376], ["Si", 0.1248, 0.8684, 0.044], ["Si", 0.3687, 0.6142, 0.0416], ["Si", 0.619, 0.3754, 0.0468], ["Si", 0.8746, 0.1185, 0.0438], ["Si", 0.6281, 0.8767, 0.0508], ["Si", 0.8821, 0.6237, 0.0441], ["Si", 0.9772, 0.2655, 0.9993], ["Si", 0.2754, 0.9666, 0.9999], ["Si", 0.9836, 0.7629, 0.995], ["Si", 0.2631, 0.4592, 0.9952], ["Si", 0.492, 0.2854, 0.9904], ["Si", 0.7707, 0.9672, 0.0012], ["Si", 0.4875, 0.7697, 0.0075], ["Si", 0.7681, 0.477, 0.0049], ["N", 0.9228, 0.5265, 0.7888], ["O", 0.5992, 0.2582, 0.9503], ["Hf", 0.0714, 0.5575, 0.8963], ["O", 0.239, 0.5801, 0.8641], ["Hf", 0.864, 0.1052, 0.5433], ["Hf", 0.3083, 0.0074, 0.8924], ["O", 0.2334, 0.8434, 0.8769], ["O", 0.4569, 0.5694, 0.9206], ["O", 0.2323, 0.5774, 0.7759], ["O", 0.3003, 0.5152, 0.6858], ["Ti", 0.5634, 0.0761, 0.6828], ["Ti", 0.3923, 0.2262, 0.7438], ["N", 0.2419, 0.2175, 0.7807], ["Ti", 0.9195, 0.7048, 0.8027], ["Ti", 0.4172, 0.5186, 0.6443], ["O", 0.9593, 0.9572, 0.8903], ["Ti", 0.1772, 0.6195, 0.7108], ["O", 0.8734, 0.8649, 0.9856], ["O", 0.7068, 0.0226, 0.9565], ["Ti", 0.3789, 0.226, 0.6407], ["O", 0.9913, 0.555, 0.6918], ["O", 0.1161, 0.3966, 0.745], ["Ti", 0.3728, 0.6956, 0.5599], ["N", 0.907, 0.433, 0.8876], ["Ti", 0.2582, 0.8253, 0.6539], ["O", 0.5483, 0.2011, 0.7768], ["O", 0.8233, 0.2035, 0.8951], ["N", 0.4824, 0.0957, 0.6248], ["O", 0.7552, 0.7254, 0.761], ["Hf", 0.5833, 0.138, 0.5648], ["Hf", 0.6729, 0.3456, 0.6554], ["O", 0.5753, 0.1983, 0.8591], ["O", 0.8009, 0.4566, 0.6265], ["O", 0.7491, 0.6635, 0.6748], ["O", 0.4716, 0.6619, 0.6194], ["O", 0.2145, 0.9983, 0.9509], ["O", 0.9038, 0.9016, 0.715], ["Ti", 0.7706, 0.2369, 0.7515], ["Hf", 0.8462, 0.0297, 0.8455], ["O", 0.5842, 0.7294, 0.9677], ["O", 0.594, 0.8976, 0.7838], ["O", 0.5867, 0.7343, 0.8741], ["Hf", 0.4316, 0.8501, 0.7392], ["O", 0.6537, 0.9282, 0.6941], ["Ti", 0.6118, 0.1065, 0.9156], ["O", 0.4624, 0.0512, 0.9251], ["O", 0.6957, 0.2412, 0.6], ["O", 0.0393, 0.2322, 0.9509], ["O", 0.3816, 0.8624, 0.9877], ["O", 0.9479, 0.995, 0.5026], ["O", 0.4111, 0.3817, 0.7674], ["O", 0.7177, 0.5148, 0.9538], ["O", 0.9909, 0.1893, 0.5768], ["O", 0.3626, 0.8813, 0.4736], ["O", 0.6327, 0.6178, 0.4694], ["Ti", 0.9426, 0.4414, 0.7362], ["Ti", 0.806, 0.4826, 0.8338], ["Hf", 0.5974, 0.7696, 0.6563], ["N", 0.0363, 0.7114, 0.943], ["O", 0.4435, 0.0435, 0.7276], ["O", 0.8705, 0.8815, 0.8055], ["Ti", 0.7685, 0.36, 0.9165], ["O", 0.2954, 0.5402, 0.5808], ["Hf", 0.2499, 0.4129, 0.807], ["O", 0.663, 0.4357, 0.8751], ["O", 0.7068, 0.181, 0.6933], ["O", 0.1788, 0.9244, 0.7934], ["O", 0.1222, 0.1294, 0.4709], ["O", 0.7838, 0.6478, 0.8427], ["O", 0.5413, 0.7074, 0.7235], ["Hf", 0.5997, 0.7182, 0.8093], ["O", 0.9302, 0.2624, 0.7434], ["O", 0.0656, 0.4488, 0.5937], ["Ti", 0.0653, 0.8304, 0.8979], ["O", 0.4808, 0.2492, 0.5315], ["N", 0.7606, 0.4181, 0.7184], ["O", 0.1824, 0.1255, 0.8692], ["O", 0.2551, 0.2653, 0.5971], ["Hf", 0.0872, 0.9014, 0.7288], ["O", 0.0514, 0.7314, 0.7606], ["Ti", 0.882, 0.5897, 0.6429], ["N", 0.2562, 0.7792, 0.7223], ["Ti", 0.7717, 0.9025, 0.7488], ["O", 0.4962, 0.2557, 0.6886], ["N", 0.0385, 0.7116, 0.8517], ["O", 0.1587, 0.6848, 0.6535], ["Ti", 0.6505, 0.854, 0.5436], ["N", 0.372, 0.3693, 0.9682], ["O", 0.7468, 0.2004, 0.5057], ["Hf", 0.5502, 0.3546, 0.8202], ["O", 0.8589, 0.3616, 0.9831], ["O", 0.9572, 0.6682, 0.5962], ["O", 0.8802, 0.378, 0.4747], ["O", 0.2758, 0.7981, 0.5899], ["O", 0.1885, 0.4983, 0.9471], ["O", 0.9858, 0.1476, 0.8267], ["Ti", 0.1477, 0.0921, 0.8058], ["O", 0.508, 0.765, 0.5369], ["Ti", 0.5611, 0.06, 0.8172], ["Ti", 0.0871, 0.2914, 0.6078], ["O", 0.7611, 0.0737, 0.7787], ["O", 0.0358, 0.5474, 0.5063], ["O", 0.7281, 0.0079, 0.567], ["O", 0.4604, 0.3712, 0.6142], ["O", 0.7465, 0.3296, 0.8039], ["O", 0.4086, 0.7518, 0.8009], ["O", 0.6714, 0.9995, 0.8643], ["O", 0.5481, 0.9974, 0.5128], ["O", 0.0741, 0.0813, 0.7447], ["Ti", 0.6716, 0.5655, 0.7256], ["O", 0.2448, 0.3184, 0.5017], ["O", 0.4303, 0.8619, 0.6677], ["O", 0.5657, 0.4983, 0.6782], ["O", 0.7606, 0.7941, 0.5038], ["N", 0.39, 0.3827, 0.8556], ["O", 0.4509, 0.5044, 0.5092], ["Ti", 0.3414, 0.4607, 0.9063], ["O", 0.0498, 0.273, 0.6663], ["O", 0.1537, 0.9451, 0.6672], ["O", 0.1257, 0.3803, 0.8603], ["O", 0.243, 0.6983, 0.5118], ["O", 0.6801, 0.7988, 0.5995], ["O", 0.2737, 0.2125, 0.6923], ["Hf", 0.1033, 0.6039, 0.5641], ["Ti", 0.6059, 0.6305, 0.9205], ["Hf", 0.363, 0.3757, 0.5457], ["O", 0.4089, 0.0197, 0.8316], ["Hf", 0.019, 0.2464, 0.885], ["O", 0.6151, 0.5344, 0.7888], ["Ti", 0.1164, 0.2368, 0.7217], ["Hf", 0.2211, 0.7329, 0.8135]]}, "definitions": "The barrier for holes is the channel's valence edge less the insulator's, and that for electrons is the insulator's conduction edge less the channel's. By our own rule, the glass's valence edge passes over one filled level for every 20 anions, which in oxides usually puts it 0.2 to 0.7 eV under the highest, and with nitrogen can put it further. Its conduction edge passes over up to as many empty levels that are spread over fewer than ten atoms.", "notes_on_the_results": {"why_null": "Most of this design's stacks have no gap, so charge can cross their interfaces and pin the line-up. The mean barriers are left null, as are those of each stack with no gap."}, "run_times": ["r²SCAN and HSE06 on the channel's crystal in our DFT code (8 atoms): 26 s on 16 vCPUs (Intel Xeon).", "melt, quench and vibrations of the glass with PET-MAD, 6 runs (102 atoms): 1,006 to 1,178 s each on 4 vCPUs (Intel Xeon).", "r²SCAN relaxation of the glass in our DFT code, 6 runs (102 atoms): 224 to 1,643 s each on 16 vCPUs (AMD EPYC, Intel Xeon).", "levels of the glass in our DFT code, once with HSE06 and twice with dielectric-dependent PBE0, 6 runs (102 atoms): 353 to 1,717 s each on 16 vCPUs (AMD EPYC).", "melt and quench of the insulator on the channel with PET-MAD, 10 runs (219 atoms): 956 to 1,592 s each on 16 vCPUs (AMD EPYC, Intel Xeon).", "r²SCAN relaxation of the stack in our DFT code, 10 runs (219 atoms): 168 to 379 s each on 16 vCPUs (AMD EPYC, Intel Xeon)."]}